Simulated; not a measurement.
{"material": "TiN(001) on Ga-ended Ti₂GaC(0001) (211 MAX structure)", "family": "metal films on conducting carbides and nitrides", "design": {"metal": "TiN(001)", "substrate": "Ti2GaC(0001):Ga"}, "interface": "TiN(001) on Ga-ended Ti₂GaC(0001) (211 MAX structure)", "metal_structure": "rock salt", "model": "A clean film on a clean face, at 0 K. It is strained to a common cell with at least six of its atoms to a layer, and never to a smaller one or a multiple of that, even where the two lattices match, so it usually meets the face at many different sites. The work of adhesion is the work to part them, or twice the metal's surface energy if that is less. The contact angle follows from it by the Young–Dupré equation.", "method": "r²SCAN+rVV10 with PAW at 450 eV, in the DFT code. The learned potential PET-MAD searched for the face's reconstruction and the film's placing, and DFT relaxed the lowest that it found, with the ceramic's lower half held and the film's outer layers rigid. There is no dipole correction. Each material's crystal and surface energy, and an insulator's band edges, were calculated once beforehand, and aren't among this design's timed runs.", "check_against_measurements": {"summary": "The work of adhesion was compared with published wetting, mostly read at second hand (Samsonov 1980, Xiao 1996, Nicholas 1998, Frage 2002, and others). Nearly all is of liquid drops, whose works were divided by 0.78, the median ratio of the liquids' measured tensions to the calculated surface energies. Only six pairs on these crystals were scored, too few for a verdict. Changes between Ag, Cu, Co and Ni on TiN were 0.89 J/m² off, against 1.68 for predicting none. The one change of substrate was 2.7 J/m² off, against a single doubtful angle for Co on ZrN, so the least change is supported only for a change of metal. On TiN and TiC, Ag, Cu, Co and Sn came out 0.5 to 1.2 J/m² too high. Pairs that reacted in the laboratory or were disputed were left out, though some are allowed here, such as Co on TiC. The angle was not scored, and the height is unchecked. Those six are all on the rock salt structure. Two that were found later, Cu on Mo₂C and Ag on Ti₂SnC, were missed by 0.1 and 0.2 J/m². The second was calculated to wet fully, so its value is just twice silver's surface energy. The other structures are unchecked, as are films of Sb, Bi and compounds.", "properties": {"work of adhesion": {"bar": "missed, with an error in a change of 1.30 J/m² where at most 0.45 was allowed, on 4 independent changes where 8 were needed", "least_change_taken_as_resolved": "1.5 J/m²"}}}, "warnings": ["This face's ending names its highest atoms, or an ionic crystal's highest cation, which needn't make up its whole outer plane.", "The film is perfectly ordered, and none of its elements is let gather at a face. Its contact angle is only formal."], "work_of_adhesion_J_per_m2": 1.52, "work_to_part_J_per_m2": 1.52, "work_to_part_before_sides_relax_J_per_m2": 2.08, "work_to_part_by_PET_MAD_J_per_m2": 0.86, "given_back_as_sides_relax_J_per_m2": {"film": 0.51, "ceramic": 0.06}, "contact_angle_degrees": 99, "metal_surface_energy_J_per_m2": 1.78, "ceramic_surface_energy_mean_of_both_faces_J_per_m2": 2.48, "first_layer_above_highest_ceramic_atom_angstrom": 2.39, "first_layer_to_nearest_ceramic_atom": {"N–Ti": {"least_angstrom": 4.86, "mean_angstrom": 4.95, "film_atoms": 11, "film_atoms_near_the_least": 11, "near_means_within_angstrom": 0.35}, "N–C": {"least_angstrom": 5.97, "mean_angstrom": 6.07, "film_atoms": 11, "film_atoms_near_the_least": 11, "near_means_within_angstrom": 0.35}, "N–Ga": {"least_angstrom": 2.23, "mean_angstrom": 2.89, "film_atoms": 11, "film_atoms_near_the_least": 1, "near_means_within_angstrom": 0.35}, "Ti–Ti": {"least_angstrom": 4.61, "mean_angstrom": 4.87, "film_atoms": 11, "film_atoms_near_the_least": 9, "near_means_within_angstrom": 0.35}, "Ti–C": {"least_angstrom": 5.85, "mean_angstrom": 5.99, "film_atoms": 11, "film_atoms_near_the_least": 11, "near_means_within_angstrom": 0.35}, "Ti–Ga": {"least_angstrom": 2.73, "mean_angstrom": 2.82, "film_atoms": 11, "film_atoms_near_the_least": 11, "near_means_within_angstrom": 0.35}}, "in_the_top_angstrom_of_a_cell_of_the_bare_face": "1 Ga", "area_angstrom2": 97.4, "film_principal_strains": [0.0246, -0.032], "angle_as_laid_between_film_shortest_in_plane_bond_and_face_shortest_repeat_degrees": 3.2, "k_mesh": [3, 3, 1], "crystals": ["Ti₂GaC is indexed in P63/mmc, with a = 3.061 Å, c = 13.313 Å, as DFT relaxed it. It started from the Materials Project's entry mp-12537, which PET-MAD relaxed first."], "structure_relaxed_by_PET_MAD": {"cell_angstrom": [[-9.184, 0.0, 0.0], [3.061, -10.604, 0.0], [0.0, 0.0, 31.234]], "elements": ["Ti", "Ti", "Ti", "Ti", "Ti", "Ti", "Ti", "Ti", "Ti", "Ti", "Ti", "Ti", "C", "C", "C", "C", "C", "C", "C", "C", "C", "C", "C", "C", "Ti", "Ti", "Ti", "Ti", "Ti", "Ti", "Ti", "Ti", "Ti", "Ti", "Ti", "Ti", "Ga", "Ga", "Ga", "Ga", "Ga", "Ga", "Ga", "Ga", "Ga", "Ga", "Ga", "Ga", "Ti", "Ti", "Ti", "Ti", "Ti", "Ti", "Ti", "Ti", "Ti", "Ti", "Ti", "Ti", "C", "C", "C", "C", "C", "C", "C", "C", "C", "C", "C", "C", "Ti", "Ti", "Ti", "Ti", "Ti", "Ti", "Ti", "Ti", "Ti", "Ti", "Ti", "Ti", "Ga", "Ga", "Ga", "Ga", "Ga", "Ga", "Ga", "Ga", "Ga", "Ga", "Ga", "Ga", "Ti", "Ti", "Ti", "Ti", "Ti", "Ti", "Ti", "Ti", "Ti", "Ti", "Ti", "N", "N", "N", "N", "N", "N", "N", "N", "N", "N", "N", "Ti", "Ti", "Ti", "Ti", "Ti", "Ti", "Ti", "Ti", "Ti", "Ti", "Ti", "N", "N", "N", "N", "N", "N", "N", "N", "N", "N", "N", "Ti", "Ti", "Ti", "Ti", "Ti", "Ti", "Ti", "Ti", "Ti", "Ti", "Ti", "N", "N", "N", "N", "N", "N", "N", "N", "N", "N", "N", "Ti", "Ti", "Ti", "Ti", "Ti", "Ti", "Ti", "Ti", "Ti", "Ti", "Ti", "N", "N", "N", "N", "N", "N", "N", "N", "N", "N", "N"], "positions_angstrom": [[-3.062, -7.07, 5.5], [-4.592, -4.419, 5.5], [-6.123, -1.768, 5.5], [-0.001, -7.07, 5.5], [-1.531, -4.419, 5.5], [-3.062, -1.768, 5.5], [-1.531, -9.721, 5.5], [-6.123, -7.07, 5.5], [-7.654, -4.419, 5.5], [-0.001, -1.768, 5.5], [1.53, -9.721, 5.5], [-4.592, -9.721, 5.5], [-4.593, -7.954, 6.615], [-6.124, -5.303, 6.615], [-7.654, -2.652, 6.615], [-1.532, -7.954, 6.615], [-3.062, -5.303, 6.615], [-4.593, -2.652, 6.615], [-6.124, -0.0, 6.615], [1.529, -7.954, 6.615], [-0.001, -5.303, 6.615], [-1.532, -2.652, 6.615], [-3.062, -0.0, 6.615], [-0.001, -0.0, 6.615], [-4.593, -6.186, 7.781], [-6.124, -3.535, 7.781], [-7.654, -0.884, 7.781], [-1.532, -6.186, 7.781], [-3.062, -3.535, 7.781], [-4.593, -0.884, 7.781], [-3.062, -8.837, 7.781], [1.53, -6.186, 7.781], [-0.001, -3.535, 7.781], [-1.532, -0.884, 7.781], [-0.001, -8.837, 7.781], [-6.124, -8.837, 7.781], [-3.061, -7.07, 9.956], [-4.592, -4.418, 9.956], [-6.122, -1.767, 9.956], [0.0, -7.07, 9.956], [-1.531, -4.418, 9.956], [-3.061, -1.767, 9.956], [-1.531, -9.72, 9.956], [-6.122, -7.07, 9.956], [-7.653, -4.418, 9.956], [0.0, -1.767, 9.956], [1.531, -9.72, 9.956], [-4.592, -9.72, 9.956], [-4.589, -6.186, 12.123], [-6.116, -3.516, 12.15], [-7.634, -0.887, 12.154], [-1.532, -6.192, 12.137], [-3.066, -3.526, 12.149], [-4.581, -0.876, 12.183], [-3.043, -8.85, 12.152], [1.532, -6.176, 12.122], [-0.002, -3.525, 12.143], [-1.534, -0.885, 12.15], [0.001, -8.84, 12.15], [-6.113, -8.842, 12.12], [-4.589, -7.965, 13.259], [-6.122, -5.294, 13.263], [-7.645, -2.645, 13.298], [-1.518, -7.96, 13.3], [-3.071, -5.313, 13.269], [-4.59, -2.637, 13.319], [-6.098, -0.0, 13.326], [1.541, -7.943, 13.251], [-0.001, -5.296, 13.266], [-1.539, -2.655, 13.295], [-3.051, 0.009, 13.328], [0.013, -0.012, 13.272], [-3.076, -7.09, 14.419], [-4.597, -4.416, 14.42], [-6.127, -1.761, 14.5], [0.018, -7.042, 14.42], [-1.555, -4.443, 14.421], [-3.042, -1.759, 14.477], [-1.505, -9.693, 14.501], [-6.114, -7.06, 14.395], [-7.664, -4.414, 14.423], [-0.015, -1.781, 14.442], [1.575, -9.7, 14.399], [-4.592, -9.736, 14.42], [-4.488, -6.063, 16.575], [-6.246, -3.551, 16.672], [-7.819, -1.094, 16.686], [-1.596, -6.438, 16.612], [-3.044, -3.511, 16.624], [-4.541, -0.993, 16.889], [-3.102, -9.1, 16.666], [1.727, -6.111, 16.645], [-0.161, -3.742, 16.614], [-1.456, -0.651, 16.672], [0.591, -8.561, 16.64], [-5.791, -8.627, 16.601], [-4.027, -15.465, 19.251], [-7.871, -7.723, 19.265], [-5.101, -8.734, 19.358], [-5.972, -11.634, 19.288], [-6.817, -14.523, 19.376], [-7.629, -17.4, 19.409], [-8.701, -10.622, 19.286], [-9.573, -13.562, 19.371], [-1.224, -16.442, 19.413], [-11.532, -9.672, 19.346], [-3.224, -12.603, 19.213], [-3.026, -17.395, 19.456], [-6.913, -9.682, 19.435], [-4.153, -10.643, 19.418], [-4.999, -13.558, 19.432], [-5.83, -16.434, 19.433], [-9.72, -8.712, 19.364], [-7.765, -12.612, 19.423], [-8.606, -15.487, 19.444], [-3.315, -7.743, 19.44], [-10.552, -11.613, 19.168], [-2.192, -14.526, 19.414], [-2.216, -14.495, 21.495], [-3.048, -17.4, 21.506], [-3.308, -7.78, 21.519], [-4.144, -10.67, 21.491], [-4.974, -13.542, 21.492], [-5.806, -16.438, 21.507], [-6.936, -9.691, 21.49], [-7.77, -12.569, 21.496], [-8.604, -15.464, 21.524], [-9.703, -8.737, 21.486], [-10.555, -11.615, 21.476], [-4.009, -15.472, 21.454], [-7.906, -7.764, 21.452], [-5.121, -8.731, 21.472], [-5.956, -11.62, 21.454], [-6.789, -14.508, 21.477], [-7.622, -17.405, 21.486], [-8.744, -10.658, 21.431], [-9.579, -13.541, 21.47], [-1.229, -16.439, 21.487], [-11.518, -9.698, 21.459], [-3.169, -12.58, 21.433], [-4.008, -15.474, 23.622], [-7.904, -7.762, 23.622], [-5.121, -8.726, 23.622], [-5.956, -11.618, 23.622], [-6.79, -14.51, 23.622], [-7.625, -17.402, 23.622], [-8.738, -10.654, 23.622], [-9.573, -13.546, 23.622], [-1.225, -16.438, 23.622], [-11.521, -9.69, 23.622], [-3.173, -12.582, 23.622], [-3.034, -17.402, 23.622], [-6.93, -9.69, 23.622], [-4.147, -10.654, 23.622], [-4.982, -13.546, 23.622], [-5.816, -16.438, 23.622], [-9.712, -8.726, 23.622], [-7.764, -12.582, 23.622], [-8.599, -15.474, 23.622], [-3.312, -7.762, 23.622], [-10.547, -11.618, 23.622], [-2.199, -14.51, 23.622], [-2.199, -14.51, 25.734], [-3.034, -17.402, 25.734], [-3.312, -7.762, 25.734], [-4.147, -10.654, 25.734], [-4.982, -13.546, 25.734], [-5.816, -16.438, 25.734], [-6.93, -9.69, 25.734], [-7.764, -12.582, 25.734], [-8.599, -15.474, 25.734], [-9.712, -8.726, 25.734], [-10.547, -11.618, 25.734], [-4.008, -15.474, 25.734], [-7.904, -7.762, 25.734], [-5.121, -8.726, 25.734], [-5.956, -11.618, 25.734], [-6.79, -14.51, 25.734], [-7.625, -17.402, 25.734], [-8.738, -10.654, 25.734], [-9.573, -13.546, 25.734], [-1.225, -16.438, 25.734], [-11.521, -9.69, 25.734], [-3.173, -12.582, 25.734]]}, "structure_relaxed_by_DFT": {"cell_angstrom": [[-9.184, 0.0, 0.0], [3.061, -10.604, 0.0], [0.0, 0.0, 31.234]], "elements": ["Ti", "Ti", "Ti", "Ti", "Ti", "Ti", "Ti", "Ti", "Ti", "Ti", "Ti", "Ti", "C", "C", "C", "C", "C", "C", "C", "C", "C", "C", "C", "C", "Ti", "Ti", "Ti", "Ti", "Ti", "Ti", "Ti", "Ti", "Ti", "Ti", "Ti", "Ti", "Ga", "Ga", "Ga", "Ga", "Ga", "Ga", "Ga", "Ga", "Ga", "Ga", "Ga", "Ga", "Ti", "Ti", "Ti", "Ti", "Ti", "Ti", "Ti", "Ti", "Ti", "Ti", "Ti", "Ti", "C", "C", "C", "C", "C", "C", "C", "C", "C", "C", "C", "C", "Ti", "Ti", "Ti", "Ti", "Ti", "Ti", "Ti", "Ti", "Ti", "Ti", "Ti", "Ti", "Ga", "Ga", "Ga", "Ga", "Ga", "Ga", "Ga", "Ga", "Ga", "Ga", "Ga", "Ga", "Ti", "Ti", "Ti", "Ti", "Ti", "Ti", "Ti", "Ti", "Ti", "Ti", "Ti", "N", "N", "N", "N", "N", "N", "N", "N", "N", "N", "N", "Ti", "Ti", "Ti", "Ti", "Ti", "Ti", "Ti", "Ti", "Ti", "Ti", "Ti", "N", "N", "N", "N", "N", "N", "N", "N", "N", "N", "N", "Ti", "Ti", "Ti", "Ti", "Ti", "Ti", "Ti", "Ti", "Ti", "Ti", "Ti", "N", "N", "N", "N", "N", "N", "N", "N", "N", "N", "N", "Ti", "Ti", "Ti", "Ti", "Ti", "Ti", "Ti", "Ti", "Ti", "Ti", "Ti", "N", "N", "N", "N", "N", "N", "N", "N", "N", "N", "N"], "positions_angstrom": [[-3.062, -7.07, 5.5], [-4.592, -4.419, 5.5], [-6.123, -1.768, 5.5], [-0.001, -7.07, 5.5], [-1.531, -4.419, 5.5], [-3.062, -1.768, 5.5], [-1.531, -9.721, 5.5], [-6.123, -7.07, 5.5], [-7.654, -4.419, 5.5], [-0.001, -1.768, 5.5], [1.53, -9.721, 5.5], [-4.592, -9.721, 5.5], [-4.593, -7.954, 6.615], [-6.124, -5.303, 6.615], [-7.654, -2.652, 6.615], [-1.532, -7.954, 6.615], [-3.062, -5.303, 6.615], [-4.593, -2.652, 6.615], [-6.124, -0.0, 6.615], [1.529, -7.954, 6.615], [-0.001, -5.303, 6.615], [-1.532, -2.652, 6.615], [-3.062, -0.0, 6.615], [-0.001, -0.0, 6.615], [-4.593, -6.186, 7.781], [-6.124, -3.535, 7.781], [-7.654, -0.884, 7.781], [-1.532, -6.186, 7.781], [-3.062, -3.535, 7.781], [-4.593, -0.884, 7.781], [-3.062, -8.837, 7.781], [1.53, -6.186, 7.781], [-0.001, -3.535, 7.781], [-1.532, -0.884, 7.781], [-0.001, -8.837, 7.781], [-6.124, -8.837, 7.781], [-3.061, -7.07, 9.956], [-4.592, -4.418, 9.956], [-6.122, -1.767, 9.956], [0.0, -7.07, 9.956], [-1.531, -4.418, 9.956], [-3.061, -1.767, 9.956], [-1.531, -9.72, 9.956], [-6.122, -7.07, 9.956], [-7.653, -4.418, 9.956], [0.0, -1.767, 9.956], [1.531, -9.72, 9.956], [-4.592, -9.72, 9.956], [-4.594, -6.191, 12.115], [-6.123, -3.522, 12.159], [-7.64, -0.897, 12.169], [-1.531, -6.206, 12.131], [-3.072, -3.527, 12.143], [-4.592, -0.884, 12.191], [-3.049, -8.865, 12.155], [1.525, -6.187, 12.126], [-0.002, -3.536, 12.147], [-1.537, -0.891, 12.153], [-0.006, -8.853, 12.155], [-6.117, -8.851, 12.122], [-4.59, -7.97, 13.25], [-6.127, -5.297, 13.257], [-7.65, -2.657, 13.308], [-1.525, -7.972, 13.296], [-3.073, -5.314, 13.249], [-4.593, -2.644, 13.319], [-6.111, -0.011, 13.341], [1.531, -7.953, 13.253], [-0.004, -5.312, 13.263], [-1.54, -2.659, 13.283], [-3.06, -0.001, 13.324], [0.006, -0.018, 13.276], [-3.078, -7.082, 14.395], [-4.592, -4.434, 14.414], [-6.127, -1.781, 14.51], [0.008, -7.064, 14.427], [-1.558, -4.452, 14.399], [-3.037, -1.772, 14.47], [-1.517, -9.708, 14.511], [-6.111, -7.064, 14.375], [-7.668, -4.441, 14.431], [-0.022, -1.791, 14.443], [1.569, -9.706, 14.404], [-4.606, -9.727, 14.43], [-4.574, -6.171, 16.523], [-6.167, -3.648, 16.638], [-7.765, -0.99, 16.629], [-1.619, -6.308, 16.554], [-3.038, -3.566, 16.568], [-4.47, -0.997, 16.821], [-3.162, -8.822, 16.615], [1.658, -6.255, 16.599], [-0.134, -3.714, 16.544], [-1.419, -0.711, 16.62], [0.298, -8.753, 16.634], [-6.018, -8.655, 16.563], [-4.032, -15.455, 19.122], [-7.865, -7.714, 19.125], [-5.096, -8.699, 19.175], [-5.981, -11.6, 19.145], [-6.823, -14.489, 19.208], [-7.624, -17.362, 19.249], [-8.693, -10.599, 19.15], [-9.575, -13.525, 19.216], [-1.215, -16.41, 19.236], [-11.521, -9.635, 19.178], [-3.231, -12.576, 19.114], [-3.016, -17.369, 19.291], [-6.915, -9.662, 19.274], [-4.146, -10.599, 19.246], [-5.002, -13.525, 19.262], [-5.836, -16.406, 19.274], [-9.728, -8.671, 19.218], [-7.772, -12.589, 19.267], [-8.604, -15.457, 19.296], [-3.308, -7.695, 19.29], [-10.554, -11.587, 19.055], [-2.181, -14.498, 19.252], [-2.225, -14.461, 21.308], [-3.039, -17.366, 21.314], [-3.302, -7.755, 21.334], [-4.144, -10.647, 21.298], [-4.984, -13.519, 21.304], [-5.804, -16.418, 21.33], [-6.926, -9.657, 21.306], [-7.773, -12.535, 21.324], [-8.608, -15.436, 21.351], [-9.694, -8.708, 21.309], [-10.558, -11.582, 21.288], [-4.011, -15.443, 21.296], [-7.899, -7.735, 21.298], [-5.119, -8.7, 21.308], [-5.956, -11.589, 21.296], [-6.79, -14.478, 21.315], [-7.622, -17.373, 21.33], [-8.741, -10.628, 21.284], [-9.582, -13.514, 21.314], [-1.231, -16.41, 21.326], [-11.52, -9.664, 21.299], [-3.177, -12.55, 21.28], [-4.008, -15.446, 23.456], [-7.904, -7.734, 23.456], [-5.121, -8.698, 23.456], [-5.956, -11.59, 23.456], [-6.791, -14.482, 23.456], [-7.626, -17.374, 23.456], [-8.739, -10.626, 23.456], [-9.574, -13.518, 23.456], [-1.225, -16.41, 23.456], [-11.522, -9.662, 23.456], [-3.173, -12.554, 23.456], [-3.034, -17.374, 23.457], [-6.93, -9.662, 23.457], [-4.147, -10.626, 23.457], [-4.982, -13.518, 23.457], [-5.817, -16.41, 23.457], [-9.713, -8.698, 23.457], [-7.765, -12.554, 23.457], [-8.6, -15.446, 23.457], [-3.312, -7.734, 23.457], [-10.548, -11.59, 23.457], [-2.199, -14.482, 23.457], [-2.199, -14.482, 25.569], [-3.034, -17.374, 25.569], [-3.312, -7.734, 25.569], [-4.147, -10.626, 25.569], [-4.982, -13.518, 25.569], [-5.817, -16.41, 25.569], [-6.93, -9.662, 25.569], [-7.765, -12.554, 25.569], [-8.6, -15.446, 25.569], [-9.713, -8.698, 25.569], [-10.548, -11.59, 25.569], [-4.008, -15.446, 25.569], [-7.904, -7.734, 25.569], [-5.121, -8.698, 25.569], [-5.956, -11.59, 25.569], [-6.791, -14.482, 25.569], [-7.626, -17.374, 25.569], [-8.739, -10.626, 25.569], [-9.574, -13.518, 25.569], [-1.225, -16.41, 25.569], [-11.522, -9.662, 25.569], [-3.173, -12.554, 25.569]]}, "notes_on_the_results": {"warnings": ["The ceramic's top, from which the height is taken, is at its highest Ga, and 0.23 Å above the bare face's. Of the atoms in its outer 1 Å, 1 of 12 Ga has risen by 0.23 Å. The rest have kept their heights within 0.1 Å."]}, "run_times": ["search of a film's placings with PET-MAD (184 atoms): 206 s on 16 vCPUs (AMD EPYC).", "r²SCAN+rVV10 relaxation of a slab, 5 runs (88 to 184 atoms): 51 to 1,348 s each on 16 vCPUs (AMD EPYC, Intel Xeon)."]}